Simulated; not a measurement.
{"formula": "FeSiP3O11", "space_group": "R-3c", "property": "phonon spectrum", "method": {"name": "harmonic phonons by finite displacements in r²SCAN+U", "program": "The DFT code for the forces and phonopy 4.13 for the interpolation, with our own scripts for the force constants and sums", "known_error": "In our tests of r²SCAN on magnetic insulators, mostly with a U, the highest optical frequency at Γ, without any longitudinal shift, was typically 1% from the measured one and at worst 35% (17 crystals), and the entropy, which lacks the spins' part, up to 22% too low (4)."}, "notes": ["The force constants are from frozen waves at 4 distinct wavevectors, on a superlattice that is at least 16 Å across.", "The LO–TO splitting is from Born charges and ε∞ found by perturbation theory with PBEsol+U, on the crystal as relaxed in PBEsol+U, with a U of 3.5 eV on Fe, so the longitudinal modes and the highest frequency are less sure than the rest.", "The optical frequencies at Γ are without the shift of the longitudinal modes.", "The sums over the modes are given whether or not the crystal survives to each temperature, and leave out anharmonicity, thermal expansion and the spins' part.", "An instability between the calculated wavevectors could be missed, as could a weak one to a uniform strain.", "The Debye temperature is that of a Debye spectrum with the same mean frequency, and can lie far from the usual one, which rests on the sound waves.", "The dispersion's lines are in the reciprocal axes of the conventional cell, and run from Γ up to the wave that doubles the primitive cell. A point with * is interpolated, which is least sure for the lowest branches, and can make a real mode imaginary. At ζ = 0 the longitudinal modes have their shift for that direction. Only the lowest and the highest modes are listed, and … stands for the rest.", "Wavevectors q are in the reciprocal axes of the conventional cell.", "The remaining notes are on the crystal's structure and ground state.", "In our tests on oxides, the gap in r²SCAN with a U missed measured ones by 0.5 eV on average, and was about as often too wide as too narrow.", "r²SCAN+U can choose the wrong magnetic order, or give one to a crystal that really has none."], "values": {"has_imaginary_modes": false, "highest_frequency_cm-1": 1327, "optical_frequencies_at_gamma_cm-1": [52, 52, 78, 78, 78, 78, 117, 117, 126, 126, 128, 128, 131, 132, 135, 141, 153, 153, 160, 160, 172, 174, 174, 174, 176, 178, 184, 188, 188, 190, 190, 199, 199, 211, 211, 211, 211, 212, 212, 226, 226, 228, 228, 235, 240, 243, 243, 245, 251, 255, 256, 258, 258, 267, 274, 274, 285, 285, 286, 286, 298, 298, 298, 311, 325, 325, 327, 333, 336, 336, 337, 337, 337, 346, 346, 355, 359, 359, 377, 394, 398, 398, 401, 407, 413, 413, 425, 425, 426, 426, 428, 428, 432, 432, 437, 439, 439, 452, 452, 454, 463, 495, 498, 503, 503, 504, 504, 513, 529, 529, 530, 530, 530, 560, 561, 564, 577, 577, 582, 584, 584, 584, 584, 599, 599, 603, 610, 670, 680, 701, 701, 708, 708, 767, 768, 768, 769, 769, 795, 796, 821, 821, 824, 824, 824, 939, 939, 940, 940, 958, 1041, 1054, 1054, 1056, 1056, 1056, 1056, 1060, 1060, 1073, 1091, 1091, 1092, 1092, 1097, 1104, 1119, 1138, 1146, 1146, 1148, 1148, 1151, 1180, 1180, 1181, 1181, 1185, 1185, 1187, 1187, 1189, 1189, 1202, 1220, 1289, 1295, 1306, 1325], "highest_longitudinal_frequency_at_gamma_cm-1": 1327, "frequencies_at_zone_boundary_cm-1": {"q = (0, 0, 3/2)": [36, 36, 36, 36, 86, 86, 86, 86, 88, 88, 110, 110, 110, 110, 126, 126, 146, 146, 146, 146, 163, 163, 164, 164, 164, 164, 178, 178, 187, 187, 192, 192, 192, 192, 200, 200, 203, 203, 203, 203, 215, 215, 215, 215, 234, 234, 249, 249, 249, 249, 250, 250, 255, 255, 255, 255, 263, 263, 290, 290, 290, 290, 295, 295, 307, 307, 307, 307, 320, 320, 335, 335, 335, 335, 335, 335, 359, 359, 359, 359, 362, 362, 403, 403, 403, 403, 403, 403, 424, 424, 424, 424, 432, 432, 432, 432, 441, 441, 446, 446, 446, 446, 452, 452, 503, 503, 503, 503, 504, 504, 529, 529, 529, 529, 539, 539, 558, 558, 578, 578, 578, 578, 581, 581, 594, 594, 594, 594, 602, 602, 677, 677, 704, 704, 704, 704, 769, 769, 769, 769, 775, 775, 816, 816, 823, 823, 823, 823, 939, 939, 939, 939, 1038, 1038, 1055, 1055, 1055, 1055, 1059, 1059, 1059, 1059, 1092, 1092, 1092, 1092, 1094, 1094, 1127, 1127, 1146, 1146, 1146, 1146, 1150, 1150, 1180, 1180, 1180, 1180, 1186, 1186, 1188, 1188, 1188, 1188, 1210, 1210, 1299, 1299, 1327, 1327], "q = (0, 1/2, 1)": [57, 74, 78, 88, 90, 93, 93, 96, 97, 107, 109, 114, 115, 119, 120, 120, 129, 132, 133, 133, 136, 141, 141, 146, 146, 157, 162, 162, 167, 174, 176, 181, 192, 192, 198, 203, 208, 208, 210, 220, 222, 223, 223, 226, 229, 233, 234, 243, 249, 250, 256, 258, 262, 269, 270, 270, 272, 273, 277, 280, 286, 290, 300, 304, 307, 307, 319, 319, 321, 325, 330, 333, 335, 339, 349, 350, 354, 357, 360, 363, 368, 372, 380, 381, 389, 394, 402, 411, 420, 420, 423, 425, 426, 429, 430, 434, 435, 440, 441, 444, 449, 450, 459, 462, 494, 498, 502, 505, 506, 511, 514, 517, 530, 530, 534, 541, 563, 563, 572, 576, 577, 583, 584, 586, 589, 589, 598, 599, 608, 609, 673, 674, 712, 712, 724, 727, 730, 734, 767, 770, 781, 790, 799, 813, 815, 817, 841, 844, 940, 943, 948, 954, 954, 968, 1058, 1059, 1059, 1060, 1064, 1067, 1078, 1083, 1084, 1086, 1090, 1091, 1093, 1096, 1100, 1110, 1134, 1140, 1142, 1147, 1154, 1163, 1164, 1166, 1179, 1180, 1182, 1186, 1188, 1192, 1195, 1198, 1272, 1275, 1292, 1295, 1311, 1316], "q = (1/2, 0, 1/2)": [70, 70, 82, 82, 84, 84, 98, 98, 103, 103, 107, 107, 115, 115, 126, 126, 128, 128, 135, 135, 140, 140, 144, 144, 155, 155, 160, 160, 168, 168, 175, 175, 190, 190, 206, 206, 211, 211, 213, 213, 220, 220, 223, 223, 234, 234, 242, 242, 249, 249, 259, 259, 262, 262, 270, 270, 272, 272, 280, 280, 284, 284, 300, 300, 314, 314, 318, 318, 320, 320, 335, 335, 341, 341, 345, 345, 349, 349, 367, 367, 370, 370, 377, 377, 398, 398, 408, 408, 415, 415, 423, 423, 425, 425, 433, 433, 437, 437, 446, 446, 452, 452, 457, 457, 493, 493, 506, 506, 509, 509, 519, 519, 527, 527, 534, 534, 565, 565, 572, 572, 577, 577, 585, 585, 592, 592, 597, 597, 610, 610, 673, 673, 712, 712, 725, 725, 732, 732, 768, 768, 786, 786, 804, 804, 819, 819, 842, 842, 942, 942, 946, 946, 964, 964, 1059, 1059, 1060, 1060, 1064, 1064, 1079, 1079, 1086, 1086, 1090, 1090, 1098, 1098, 1103, 1103, 1136, 1136, 1145, 1145, 1158, 1158, 1166, 1166, 1180, 1180, 1186, 1186, 1189, 1189, 1196, 1196, 1281, 1281, 1288, 1288, 1313, 1313]}, "dispersion_cm-1": {"(ζ, 0, 0)": {"ζ = 0": [0, 0, 0, 52, 52, 78, 78, 78, 79, 117, 117, 126, 126, 128, 129, 131, 132, 135, 141, 153, 153, 160, 160, "…", 1284, 1289, 1295, 1306, 1325], "ζ = 3/4*": [55, 56, 65, 70, 75, 82, 84, 94, 95, 101, 111, 113, 117, 120, 124, "…", 1259, 1296, 1297, 1316, 1320], "ζ = 3/2": [57, 74, 77, 88, 90, 93, 93, 96, 97, 107, 109, 114, 115, 119, 120, "…", 1275, 1292, 1295, 1311, 1316]}, "(ζ, ζ, 0)": {"ζ = 0": [0, 0, 0, 52, 52, 78, 78, 78, 79, 117, 117, 126, 126, 128, 129, 131, 132, 135, 141, 153, 153, 160, 160, "…", 1284, 1289, 1295, 1306, 1325], "ζ = 1/3*": [62, 69, 73, 83, 86, 87, 91, 96, 97, 100, 107, 107, 112, 116, 119, "…", 1282, 1287, 1291, 1312, 1313], "ζ = 1/2": [57, 74, 77, 88, 90, 93, 93, 96, 97, 107, 109, 114, 115, 119, 120, "…", 1275, 1292, 1295, 1311, 1316]}, "(0, 0, ζ)": {"ζ = 0": [0, 0, 0, 52, 52, 78, 78, 78, 78, 117, 117, 126, 126, 128, 128, 131, 132, 135, 142, 153, 153, 160, 160, 172, 173, 173, "…", 1220, 1295, 1299, 1325, 1327], "ζ = 3/4*": [19, 19, 49, 50, 50, 75, 75, 88, 88, 112, 112, 112, 119, 119, 122, 135, 135, 148, 152, 152, 156, 157, 162, 162, "…", 1217, 1297, 1299, 1326, 1327], "ζ = 3/2": [36, 36, 36, 36, 86, 86, 86, 86, 88, 88, 110, 110, 110, 110, 126, 126, 146, 146, 146, 146, 163, 163, 164, 164, 164, 164, 177, 177, 187, 187, 192, 192, 192, 192, 200, 200, 203, 203, 203, 203, 215, 215, 215, 215, 234, 234, "…", 1186, 1186, 1188, 1188, 1188, 1188, 1210, 1210, 1299, 1299, 1327, 1327]}}, "density_of_states": {"bin_width_cm-1": 100, "percent_of_modes": [5, 14, 15, 11, 11, 11, 2, 5, 3, 3, 8, 9, 2, 1]}, "mean_frequency_cm-1": 546, "mean_frequency_by_element_cm-1": {"Fe": 249, "Si": 613, "P": 643, "O": 540}, "debye_temperature_of_the_mean_frequency_K": 1047, "widest_gap_cm-1": 94, "branch_groups": [{"branches": 104, "range_cm-1": [0, 463], "kinetic_energy_percent": {"O": 72, "P": 13, "Fe": 11}}, {"branches": 12, "range_cm-1": [491, 541], "kinetic_energy_percent": {"O": 72, "P": 24}}, {"branches": 14, "range_cm-1": [558, 611], "kinetic_energy_percent": {"O": 69, "P": 24}}, {"branches": 2, "range_cm-1": [670, 680], "kinetic_energy_percent": {"O": 59, "P": 33}}, {"branches": 16, "range_cm-1": [701, 845], "kinetic_energy_percent": {"O": 39, "P": 37, "Si": 24}}, {"branches": 6, "range_cm-1": [939, 1041], "kinetic_energy_percent": {"O": 80, "P": 17}}, {"branches": 36, "range_cm-1": [1054, 1299], "kinetic_energy_percent": {"O": 71, "P": 25}}, {"branches": 2, "range_cm-1": [1306, 1327], "kinetic_energy_percent": {"O": 75, "Si": 13, "P": 12}}], "zero_point_energy_meV_per_atom": 101.5, "vibrational_free_energy_meV_per_atom": {"50 K": 101, "100 K": 100, "200 K": 94, "298 K": 82, "600 K": 16, "1000 K": -122}, "vibrational_entropy_J_per_K_mol_atoms": {"50 K": 0.8, "100 K": 3.3, "200 K": 9.1, "298 K": 14.4, "600 K": 27.2, "1000 K": 38.5}, "isochoric_heat_capacity_J_per_K_mol_atoms": {"50 K": 1.9, "100 K": 5.6, "200 K": 11.4, "298 K": 15.2, "600 K": 20.9, "1000 K": 23.3}, "isochoric_specific_heat_at_298_K_J_per_g_K": 0.689, "mean_on_site_force_constant_N_per_m": {"Fe": 255, "Si": 800, "P": 1021, "O": 401}, "rms_displacement_along_one_axis_at_298_K_Å": {"Fe": 0.074, "Si": 0.073, "P": 0.073, "O": 0.098}, "rms_displacement_along_one_axis_at_0_K_Å": {"Fe": 0.04, "Si": 0.042, "P": 0.041, "O": 0.059}, "rms_displacement_by_axis_at_298_K_Å": {"Fe": {"c": 0.072, "perpendicular to c": 0.075}, "Si": {"c": 0.071, "perpendicular to c": 0.074}, "P": {"c": 0.074, "perpendicular to c": 0.073}, "O": {"c": 0.1, "perpendicular to c": 0.098}}}, "structure": {"cell": {"a": 8.326, "c": 39.23}, "sites": [["Fe", "12c", 0, 0, 0.158], ["Si", "12c", 0, 0, 0.0402], ["P", "36f", 0.0005, 0.2945, 0.2133], ["O", "6b", 0, 0, 0], ["O", "18e", 0.2101, 0, 0.25], ["O", "36f", 0.0434, 0.2016, 0.5534], ["O", "36f", 0.0771, 0.2199, 0.8719], ["O", "36f", 0.0898, 0.2256, 0.1887]], "relaxed_in": "r²SCAN+U (U = 2.5 eV on Fe)", "starting_structure": "a measured one from the Crystallography Open Database"}, "ground_state": {"method": "r²SCAN+U", "program": "dft", "energy_above_hull_meV_per_atom": 0, "magnetic_order": "antiferromagnetic"}, "notes_on_the_results": {"notes": ["The zone's boundary is listed only where a wave doubles the cell. The softest mode there has 54% of its kinetic energy on O, 24% on P and 17% on Fe, and moves the atoms mostly perpendicular to c. O moves furthest.", "The forces are those of its calculated antiferromagnetic order at 0 K."]}, "run_times": {"this_property": ["r²SCAN+U single point, 149 runs (spin-polarised): from 33 s (64 atoms, 32 k-points) to 4.8 min (128 atoms, 16 k-points) on 16 vCPUs, summing to 5.1 h.", "PBEsol+U single point, 2 runs (64 atoms, spin-polarised): 26 s (16 k-points) and 37 s (49 k-points) on 16 vCPUs (AMD EPYC).", "PBEsol+U relaxation (64 atoms, 16 k-points, spin-polarised, 6 steps): 27 s on 16 vCPUs (AMD EPYC).", "PBEsol+U single point with band energies, 2 runs (64 atoms, 49 k-points, spin-polarised): 46 s (bands at 8 k-points) and 76 s (bands at 27 k-points) on 16 vCPUs (AMD EPYC).", "PBEsol+U DFPT permittivity and Born charges with their ground state (64 atoms, 25 k-points, further k-points of its own for the field's response, spin-polarised): 2.4 min on 16 vCPUs (AMD EPYC).", "phonopy, phonon spectrum and thermal properties from given force constants (64 atoms): 57 s on 4 vCPUs (Intel Xeon).", "phonopy, phonon density of states from given force constants (64 atoms): 9 s on 4 vCPUs (Intel Xeon).", "phonopy, phonon dispersion from given force constants (64 atoms): 5 s on 4 vCPUs (Intel Xeon).", "Together these used 83 vCPU-hours."]}}